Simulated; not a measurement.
{"formula": "Cu2V2O7", "space_group": "C2/c", "property": "Raman spectrum", "method": {"name": "harmonic modes at Γ, from force constants by displacements in r²SCAN, and Raman tensors by perturbation theory in PBEsol, with Placzek's formula for a powder's areas at 532 nm and 300 K, off resonance", "program": "The DFT code, with our own scripts for the modes, their symmetries and their areas", "known_error": "In our tests on 11 magnets with a gap, ten of them with a U, half of 62 measured Raman lines were met within 1.2%, and nine in ten within 3.8%."}, "notes": ["Strongest means of largest area. Widths aren't calculated, and a narrow line may stand taller.", "At third order the DFT code takes a magnet only in a GGA without a U, whose gap is usually far too narrow, and the response may then be several times too large. So the lines' areas, the permittivity and any longitudinal frequency are unsettled, and nothing that rests on them counts as a value.", "Only a few kinds of bond are examined in naming a mode's motion, so it may also stretch others.", "Scattering by magnons is left out.", "The remaining notes are on the crystal's structure and ground state.", "r²SCAN can choose the wrong magnetic order, or give one to a crystal that really has none."], "caution": "Some of these results are doubtful; see the notes after them.", "values": {"lines_allowed_by_symmetry": 33, "strongest_line_cm-1": null, "strongest_line_percent_of_area": null, "strongest_line_efficiency_1e-9_per_cm_per_sr": null, "total_efficiency_1e-9_per_cm_per_sr": null, "lines": [{"frequency_cm-1": 81, "symmetry": "Bg", "area_percent_of_strongest": null, "kinetic_energy_and_motion": "O 51%, V 43%; shifts V₂O₇ groups"}, {"frequency_cm-1": 83, "symmetry": "Ag", "area_percent_of_strongest": null, "kinetic_energy_and_motion": "O 71%, V 22%; bends V₂O₇ groups"}, {"frequency_cm-1": 91, "symmetry": "Ag", "area_percent_of_strongest": null, "kinetic_energy_and_motion": "O 80%"}, {"frequency_cm-1": 101, "symmetry": "Bg", "area_percent_of_strongest": null, "kinetic_energy_and_motion": "O 63%, Cu 25%"}, {"frequency_cm-1": 117, "symmetry": "Bg", "area_percent_of_strongest": null, "kinetic_energy_and_motion": "Cu 68%, O 28%"}, {"frequency_cm-1": 118, "symmetry": "Ag", "area_percent_of_strongest": null, "kinetic_energy_and_motion": "Cu 86%"}, {"frequency_cm-1": 146, "symmetry": "Bg", "area_percent_of_strongest": null, "kinetic_energy_and_motion": "Cu 64%, O 24%"}, {"frequency_cm-1": 165, "symmetry": "Bg", "area_percent_of_strongest": null, "kinetic_energy_and_motion": "O 75%, V 24%; turns V₂O₇ groups"}, {"frequency_cm-1": 179, "symmetry": "Ag", "area_percent_of_strongest": null, "kinetic_energy_and_motion": "Cu 53%, V 24%, O 23%"}, {"frequency_cm-1": 198, "symmetry": "Ag", "area_percent_of_strongest": null, "kinetic_energy_and_motion": "Cu 58%, O 23%, V 19%"}, {"frequency_cm-1": 221, "symmetry": "Ag", "area_percent_of_strongest": null, "kinetic_energy_and_motion": "O 85%; bends V₂O₇ groups"}, {"frequency_cm-1": 222, "symmetry": "Bg", "area_percent_of_strongest": null, "kinetic_energy_and_motion": "O 63%, Cu 23%; bends V₂O₇ groups"}, {"frequency_cm-1": 255, "symmetry": "Ag", "area_percent_of_strongest": null, "kinetic_energy_and_motion": "O 57%, V 30%; bends V₂O₇ groups"}, {"frequency_cm-1": 263, "symmetry": "Bg", "area_percent_of_strongest": null, "kinetic_energy_and_motion": "O 55%, V 26%, Cu 19%; bends V₂O₇ groups"}, {"frequency_cm-1": 271, "symmetry": "Bg", "area_percent_of_strongest": null, "kinetic_energy_and_motion": "Cu 42%, O 42%, V 16%"}, {"frequency_cm-1": 298, "symmetry": "Bg", "area_percent_of_strongest": null, "kinetic_energy_and_motion": "O 96%; bends V₂O₇ groups"}, {"frequency_cm-1": 306, "symmetry": "Ag", "area_percent_of_strongest": null, "kinetic_energy_and_motion": "O 65%, Cu 25%; bends V₂O₇ groups"}, {"frequency_cm-1": 349, "symmetry": "Ag", "area_percent_of_strongest": null, "kinetic_energy_and_motion": "O 65%, V 24%; bends V₂O₇ groups"}, {"frequency_cm-1": 357, "symmetry": "Bg", "area_percent_of_strongest": null, "kinetic_energy_and_motion": "O 45%, V 28%, Cu 27%"}, {"frequency_cm-1": 370, "symmetry": "Bg", "area_percent_of_strongest": null, "kinetic_energy_and_motion": "O 64%, V 31%; bends V₂O₇ groups"}, {"frequency_cm-1": 378, "symmetry": "Ag", "area_percent_of_strongest": null, "kinetic_energy_and_motion": "O 68%, Cu 22%; stretches Cu–O"}, {"frequency_cm-1": 402, "symmetry": "Ag", "area_percent_of_strongest": null, "kinetic_energy_and_motion": "O 77%, V 19%; bends V₂O₇ groups"}, {"frequency_cm-1": 410, "symmetry": "Bg", "area_percent_of_strongest": null, "kinetic_energy_and_motion": "O 84%; bends V₂O₇ groups"}, {"frequency_cm-1": 454, "symmetry": "Bg", "area_percent_of_strongest": null, "kinetic_energy_and_motion": "O 89%; bends V₂O₇ groups"}, {"frequency_cm-1": 485, "symmetry": "Ag", "area_percent_of_strongest": null, "kinetic_energy_and_motion": "O 84%; bends V₂O₇ groups"}, {"frequency_cm-1": 573, "symmetry": "Ag", "area_percent_of_strongest": null, "kinetic_energy_and_motion": "O 55%, V 45%; stretches V–O symmetrically"}, {"frequency_cm-1": 708, "symmetry": "Bg", "area_percent_of_strongest": null, "kinetic_energy_and_motion": "O 80%, V 20%; stretches V–O antisymmetrically"}, {"frequency_cm-1": 790, "symmetry": "Ag", "area_percent_of_strongest": null, "kinetic_energy_and_motion": "O 74%, V 26%; stretches V–O antisymmetrically"}, {"frequency_cm-1": 845, "symmetry": "Ag", "area_percent_of_strongest": null, "kinetic_energy_and_motion": "O 75%, V 25%; stretches V–O antisymmetrically"}, {"frequency_cm-1": 853, "symmetry": "Bg", "area_percent_of_strongest": null, "kinetic_energy_and_motion": "O 84%, V 15%; stretches V–O"}, {"frequency_cm-1": 884, "symmetry": "Bg", "area_percent_of_strongest": null, "kinetic_energy_and_motion": "O 76%, V 24%; stretches V–O antisymmetrically"}, {"frequency_cm-1": 931, "symmetry": "Ag", "area_percent_of_strongest": null, "kinetic_energy_and_motion": "O 86%; stretches V–O"}, {"frequency_cm-1": 967, "symmetry": "Bg", "area_percent_of_strongest": null, "kinetic_energy_and_motion": "O 81%, V 19%; stretches V–O"}], "optical_modes_by_where_symmetry_allows_them": {"Raman": "16Ag + 17Bg", "infrared": "15Au + 15Bu"}, "mean_electronic_permittivity_in_PBEsol": null}, "structure": {"cell": {"a": 7.75, "b": 7.95, "c": 10.088, "beta": 109.86}, "sites": [["Cu", "8f", 0.1889, 0.0714, 0.4855], ["V", "8f", 0.221, 0.2797, 0.7861], ["O", "4e", 0, 0.6304, 0.25], ["O", "8f", 0.1237, 0.0903, 0.1023], ["O", "8f", 0.2256, 0.0951, 0.8628], ["O", "8f", 0.2395, 0.2511, 0.3731]], "relaxed_in": "r²SCAN", "starting_structure": "a measured one from the Crystallography Open Database"}, "ground_state": {"method": "r²SCAN", "program": "dft", "energy_above_hull_meV_per_atom": 0, "magnetic_order": "antiferromagnetic"}, "notes_on_the_results": {"notes": ["By the unsettled areas, the line of largest area, at 931 cm⁻¹ and of symmetry Ag, has an efficiency of 24085 × 10⁻⁹ per cm and steradian, and 24% of the area of all the lines. Together, they have 100448 × 10⁻⁹ per cm and steradian.", "In the vibration at 931 cm⁻¹, with the largest move of an atom taken as 0.1 Å, the first-order changes of length include −0.02 to +0.12 Å for V–O (1.65 to 1.78 Å long, and changing most at 1.65) and −0.10 to −0.01 Å for Cu–O (1.90 to 1.95 Å long, and changing most at 1.90).", "With a least direct gap of only 0.66 eV in PBEsol, the Raman strengths are rough, and in our test a gap of 1.2 eV gave ZnO the wrong strongest line. They grow fast as a gap narrows, so any error in the gap shows in them, and a laser of 2.33 eV that is near the real gap, or above it, gives other strengths, by resonance.", "A separate calculation of its harmonic spectrum, by frozen waves, found no imaginary mode at its own wavevectors.", "The remaining notes are on the crystal's structure and ground state.", "Without a U, the gap in r²SCAN of a compound with moments on an open d shell can be several times too narrow."]}, "run_times": {"this_property": ["r²SCAN finite-difference Γ-point phonons with their ground state (22 atoms, 75 k-points, spin-polarised): 70 min on 16 vCPUs (AMD EPYC).", "PBEsol single point (22 atoms, 30 k-points, spin-polarised): 27 s on 4 vCPUs (AMD EPYC).", "PBEsol single point (22 atoms, 144 k-points, spin-polarised): 25 s on 16 vCPUs (AMD EPYC).", "PBEsol DFPT Raman tensors and χ⁽²⁾ with their ground state (22 atoms, 48 k-points, 384-point k-mesh for the field's response in a reduced basis, spin-polarised): 99 min on 32 vCPUs (AMD EPYC).", "PBEsol single point with band energies, 3 runs (22 atoms, 144 k-points, spin-polarised): from 36 s (bands at 20 k-points) to 52 s (bands at 115 k-points) on 16 vCPUs (AMD EPYC), summing to 2.2 min.", "Together these used 72 vCPU-hours."]}}